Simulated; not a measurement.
{"formula": "Mg2Cu3P", "space_group": "P6_3/mmc", "property": "Bader charges", "method": {"name": "r²SCAN, with Bader's analysis of the density", "program": "our DFT code", "known_error": "In our tests on over 100 crystals, our DFT code's and VASP's mean charges of an element differed by 0.01 e in the median, and by about 0.3 e at most, in perchlorates, where our DFT code's match a calculation with all the electrons."}, "notes": ["A Bader charge is not an oxidation state: in a salt it's usually smaller, and in an alloy it also counts how the atoms share the space.", "Our own script averages the atoms' charges, and gives any maximum of the density on a bond between two like atoms of a non-metal or metalloid to those atoms.", "Electrons between the atoms, as in an electride, count as an atom's unless the density has a maximum there."], "structure": {"cell": {"a": 4.979, "c": 7.728}, "sites": [["Mg", "4f", "1/3", "2/3", 0.0632], ["Cu", "6h", 0.8308, 0.6616, 0.25], ["P", "2a", 0, 0, 0]], "relaxed_in": "r²SCAN", "starting_structure": "a calculated one from the Alexandria database"}, "values": {"mean_charges_e": {"Mg": 1.6, "Cu": -0.62, "P": -1.33}, "mean_basin_volumes_Å3": {"Mg": 5.9, "Cu": 16.7, "P": 21.2}}, "ground_state": {"method": "r²SCAN", "program": "our DFT code", "energy_above_hull_meV_per_atom": 118, "magnetic_order": "none"}, "run_times": {"this_property": ["Our DFT code, r²SCAN single point with Bader charges (12 atoms, 700 k-points): 41 s on 4 vCPUs (Intel Xeon)."]}}